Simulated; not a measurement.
{"formula": "Cu2FeZr3S8", "space_group": "R-3m", "property": "altermagnetism and spin splitting", "method": {"name": "r²SCAN", "program": "dft", "known_error": "Its classing of a given order agreed with a second analysis for all 137 antiferromagnets in our tests, so it is as sure as the calculated order and structure."}, "notes": ["These values belong to the calculated collinear order, which may well not be the real one, and another order would have others.", "In the calculated order, spins are opposed in all of the Fe–Fe pairs at 7.26 Å and in none at 7.36 Å. The real crystal's pattern can be another.", "The remaining notes are on the crystal's structure and ground state.", "r²SCAN's large moments can open a gap in a chalcogenide or pnictide of Fe, Co or Ni that is really a metal, as FeSe is, though a real gap may also be over twice as wide.", "r²SCAN can choose the wrong magnetic order, or give one to a crystal that really has none."], "values": {"is_altermagnet": false, "largest_spin_moment_within_a_sphere_μB": 3.47}, "structure": {"cell": {"a": 7.365, "c": 17.657}, "sites": [["Cu", "6c", 0, 0, 0.3803], ["Fe", "3a", 0, 0, 0], ["Zr", "9d", 0.5, 0, 0.5], ["S", "6c", 0, 0, 0.2496], ["S", "18h", 0.1612, 0.8388, 0.0829]], "relaxed_in": "r²SCAN", "starting_structure": "a calculated one from the Materials Project"}, "ground_state": {"method": "r²SCAN", "program": "dft", "energy_above_hull_meV_per_atom": 14, "magnetic_order": "antiferromagnetic"}, "notes_on_the_results": {"notes": ["It isn't an altermagnet, since a translation takes one spin's atoms to the other's, which makes the two spins' bands the same at every k-point. None of the orders that were searched is one."]}}